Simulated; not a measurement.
{"material": "amorphous SiO₂/largely crystalline HfO₂ with an oxide layer of 75% Lu and 25% Gd", "family": "dipole layers between amorphous silica and largely crystalline hafnia", "design": {"dopant": "Lu", "codopant": "Gd", "share": 25}, "added_cations_1e14_per_cm2": {"Gd": 1.81, "Lu": 5.44}, "method": "Learned potentials made this structure. NEP89 quenched the two films, and PET-MAD relaxed them, and then, with every mass set to 25 u, melted the middle of the stack at 5000 K, held it at 3200 K for 4.5 ps, cooled it to 1400 K in 9 ps and then to 100 K, and relaxed it. r²SCAN in VASP at 420 eV (PAW, Γ point, dipole correction) then relaxed it for up to 12 steps, towards 0.12 eV/Å. Atoms tagged 0 stayed where the potentials put them, and those tagged 2 moved as one body. A threshold shift is the vacuum step of a blank, which is the same stack with a layer of HfO₂, less this stack's. The learned potential is poor for open 4f shells, so it melted Y in place of Gd, and only the DFT relaxation tells the two apart. There Gd is trivalent, with its 4f electrons held in the core, so their levels are left out of the gap. Our DFT code has no PAW file of Eu, Gd or Yb with 4f in the core, so VASP calculated these cells. The undoped ones are our DFT code's.", "check_against_measurements": "This method missed its check: for six elements, differences between mean shifts were 0.32 V off, where 0.25 was allowed and predicting no change gives 0.44. That supports a large change's direction, and not its size. The other quantities are unchecked. Measured with Gd alone, in other stacks: about −0.35 V from a cap of unknown dose, though +0.11 V without the gate's silicon overlayer (Caraveo-Frescas et al., Applied Physics Letters, 2012). No measured shift was compared for Lu.", "limits": "There is no silicon channel, gate metal or fixed charge, and the layer was put at the interface by hand. The potentials have no explicit long-range electrostatics. PET-MAD's energies favour large dipoles more than r²SCAN's do, so it probably exaggerates differences between layers. The slab's free faces can set its gap. The melt's height is fixed by an assumed volume for each oxide, which the added thickness mostly repeats.", "note": "This is one small glass. Its step scatters from glass to glass by 0.6 to 1.2 V, depending on the layer, so only the mean of many is a prediction. A state's shares are of its weight inside VASP's PAW spheres, and another division would give other shares.", "zero_of_the_shifts": "The blank only adds HfO₂ to HfO₂, which should shift nothing, yet its vacuum step lies 0.26 ± 0.05 V from that of the stack with no layer, for an unknown cause. So the zero of these shifts is unsure by about that much, and those from the blank were mostly more negative than the measured ones.", "threshold_shift_of_all_cells_V": {"mean": -0.373, "standard_error": 0.072, "cells": 128, "mean_from_the_stack_with_no_layer": -0.108}, "r2SCAN": {"vacuum_step_hafnia_less_silica_eV": -0.933, "slab_gap_eV": 4.483, "highest_filled_state_shares": {"O": 0.9, "Si": 0.0, "Hf": 0.07, "Lu": 0.03, "Gd": 0.01}, "lowest_empty_state_shares": {"O": 0.14, "Si": 0.0, "Hf": 0.86, "Lu": 0.0, "Gd": 0.0}, "threshold_shift_V": 0.166, "largest_force_left_eV_per_angstrom": 0.143, "dopants": {"Gd": {"effective_coordination_number": 5.35, "oxygen_bond_angstrom": 2.322, "share_of_its_oxygens_on_Si": 0.36, "share_of_its_oxygens_on_Hf": 0.55}, "Lu": {"effective_coordination_number": 5.55, "oxygen_bond_angstrom": 2.199, "share_of_its_oxygens_on_Si": 0.31, "share_of_its_oxygens_on_Hf": 0.73}}, "Si_O_Si_bridges": 43, "oxygens_on_one_Si": 10, "O_O_bonds": 0}, "structure_from_the_learned_potentials": {"cell_angstrom": [10.5, 10.5, 29.0], "elements": "O Si Si O O Si Si O O Si O O O O O O Si Si O O O O O Si O O O O O Si O O Si Si Si O O O O O Si O Si O O Si O Si O O O O O O Si Si Si O Si O Si O O O O O Si Si Si O O O O O Hf O O O O O Hf O Hf O Hf O O O O Hf O O O O O Hf O Hf Hf O Hf O O Hf Hf O O O O Hf O O Hf O O Hf Hf O Hf Hf O Hf Hf O O O Hf O O O O Hf O Hf O O Hf Hf O O O O O O Lu Gd Gd O O Lu O Lu O O O Lu O O O O O Lu Lu O", "tags": "10001001011011011111001100001111101001110010110010011001110010110010011122221221212122121122222112222121121211221221121211111121211221122211111111111111111111111111", "positions_angstrom": [[1.731, 4.888, 10.064], [0.858, 0.258, 6.611], [0.683, 7.931, 6.264], [0.767, 7.976, 7.894], [2.712, 3.008, 15.098], [5.648, 7.048, 6.518], [1.409, 3.101, 6.676], [0.136, 7.655, 15.685], [6.904, 7.275, 5.466], [1.075, 1.418, 12.177], [10.156, 1.263, 15.64], [8.52, 2.298, 8.139], [2.49, 4.098, 12.688], [5.46, 0.066, 11.883], [2.857, 6.079, 7.983], [2.214, 9.165, 12.976], [1.138, 6.351, 15.641], [3.216, 2.868, 13.517], [1.819, 6.69, 12.017], [1.845, 8.702, 10.254], [10.346, 3.455, 6.418], [1.143, 9.414, 5.729], [0.143, 2.189, 13.25], [9.49, 9.6, 11.144], [4.306, 6.373, 5.862], [8.108, 4.556, 6.917], [7.948, 8.412, 7.55], [8.141, 2.042, 5.666], [8.115, 10.395, 11.554], [7.783, 2.696, 9.531], [8.158, 3.297, 13.123], [4.789, 2.804, 13.435], [5.026, 6.842, 11.382], [8.178, 8.204, 5.93], [6.599, 0.126, 10.808], [1.36, 10.481, 8.134], [1.685, 6.778, 5.736], [1.457, 2.194, 10.769], [6.455, 9.57, 9.556], [4.077, 8.134, 11.756], [8.206, 0.493, 6.219], [6.148, 6.028, 7.666], [8.964, 4.089, 11.953], [6.993, 0.261, 7.314], [0.96, 5.516, 14.216], [2.402, 8.192, 11.735], [1.627, 2.932, 8.263], [8.802, 3.104, 6.742], [9.918, 9.516, 9.592], [5.395, 8.51, 7.247], [6.852, 3.969, 9.168], [8.915, 3.171, 10.603], [4.275, 6.256, 10.078], [9.749, 0.4, 6.734], [2.838, 5.842, 6.389], [2.074, 3.282, 9.754], [8.024, 6.77, 10.783], [8.074, 5.479, 11.786], [6.639, 9.308, 7.983], [1.596, 1.596, 6.043], [1.357, 5.271, 12.637], [2.412, 4.269, 6.104], [6.529, 7.365, 10.997], [6.818, 1.582, 10.132], [9.667, 7.594, 5.74], [8.064, 9.692, 5.224], [3.205, 5.314, 9.381], [0.899, 9.18, 8.985], [7.376, 5.182, 8.235], [8.243, 6.185, 9.268], [10.46, 4.674, 12.082], [3.67, 3.713, 9.488], [4.431, 6.549, 21.964], [4.101, 8.298, 23.775], [2.952, 10.049, 23.349], [6.91, 4.799, 23.729], [7.428, 5.989, 14.687], [9.354, 8.302, 23.772], [6.953, 10.052, 21.769], [7.925, 8.544, 16.454], [0.289, 1.299, 22.242], [2.62, 8.841, 18.101], [5.546, 4.798, 22.25], [5.73, 6.661, 17.719], [2.956, 3.048, 23.346], [1.658, 4.804, 23.725], [2.642, 1.027, 18.632], [6.958, 6.543, 21.767], [6.119, 3.322, 17.7], [6.449, 10.147, 16.284], [4.429, 3.049, 21.956], [4.427, 10.052, 21.964], [9.68, 6.552, 21.959], [1.656, 1.299, 23.715], [9.353, 4.804, 23.775], [6.545, 9.983, 19.588], [0.496, 8.253, 20.167], [8.209, 6.549, 23.352], [5.544, 1.301, 22.254], [9.351, 1.295, 23.771], [8.207, 3.05, 23.357], [9.525, 9.666, 14.104], [1.703, 3.053, 21.763], [1.73, 2.779, 19.29], [3.9, 7.45, 17.283], [6.959, 3.049, 21.771], [8.568, 3.239, 19.076], [9.679, 3.053, 21.967], [0.467, 1.377, 20.135], [0.367, 9.802, 15.603], [9.673, 10.049, 21.954], [6.912, 8.299, 23.721], [9.839, 4.689, 18.111], [1.703, 10.046, 21.762], [1.708, 6.548, 21.762], [6.691, 3.092, 19.59], [6.629, 6.689, 19.547], [4.098, 1.303, 23.775], [3.466, 10.44, 17.128], [2.955, 6.548, 23.35], [2.673, 6.729, 15.914], [4.376, 3.154, 16.595], [1.524, 6.573, 19.661], [3.2, 3.531, 18.119], [0.695, 4.683, 19.88], [10.377, 9.757, 17.632], [0.294, 4.803, 22.248], [5.534, 8.25, 20.173], [1.66, 8.301, 23.719], [5.105, 5.823, 12.571], [0.073, 6.672, 18.263], [8.207, 10.048, 23.351], [6.909, 1.303, 23.73], [9.211, 8.127, 17.953], [8.183, 5.985, 18.306], [4.1, 4.795, 23.77], [0.293, 8.302, 22.244], [5.541, 8.3, 22.25], [5.254, 4.547, 15.525], [5.84, 1.331, 20.122], [5.916, 4.858, 20.117], [7.632, 0.278, 18.124], [8.88, 3.893, 16.459], [5.266, 9.768, 18.06], [8.694, 1.155, 13.866], [8.039, 8.012, 14.294], [4.224, 9.941, 13.569], [9.045, 7.965, 11.437], [0.727, 5.077, 16.57], [6.211, 4.453, 13.581], [0.185, 0.061, 11.784], [6.998, 5.186, 16.571], [3.225, 6.384, 18.85], [7.972, 8.373, 19.462], [4.477, 9.0, 15.874], [1.287, 10.069, 19.478], [4.807, 1.202, 16.221], [0.422, 2.847, 17.773], [2.589, 1.407, 12.918], [6.488, 9.516, 14.326], [2.201, 10.432, 15.57], [8.849, 1.804, 17.293], [0.57, 3.233, 15.416], [7.531, 1.228, 15.628]]}, "structure_after_r2SCAN": {"cell_angstrom": [10.5, 10.5, 29.0], "elements": "O Si Si O O Si Si O O Si O O O O O O Si Si O O O O O Si O O O O O Si O O Si Si Si O O O O O Si O Si O O Si O Si O O O O O O Si Si Si O Si O Si O O O O O Si Si Si O O O O O Hf O O O O O Hf O Hf O Hf O O O O Hf O O O O O Hf O Hf Hf O Hf O O Hf Hf O O O O Hf O O Hf O O Hf Hf O Hf Hf O Hf Hf O O O Hf O O O O Hf O Hf O O Hf Hf O O O O O O Lu Gd Gd O O Lu O Lu O O O Lu O O O O O Lu Lu O", "tags": "10001001011011011111001100001111101001110010110010011001110010110010011122221221212122121122222112222121121211221221121211111121211221122211111111111111111111111111", "positions_angstrom": [[1.739, 4.89, 10.041], [0.858, 0.258, 6.611], [0.683, 7.931, 6.264], [0.767, 7.976, 7.894], [2.786, 2.939, 14.892], [5.648, 7.048, 6.518], [1.409, 3.101, 6.676], [0.223, 7.526, 15.482], [6.904, 7.275, 5.466], [1.098, 1.406, 12.072], [10.284, 1.094, 15.403], [8.52, 2.298, 8.139], [2.508, 4.026, 12.472], [5.439, 0.044, 11.858], [2.857, 6.079, 7.983], [2.082, 9.075, 13.027], [1.211, 6.21, 15.455], [3.266, 2.826, 13.311], [1.81, 6.653, 11.918], [1.842, 8.725, 10.256], [10.346, 3.455, 6.418], [1.143, 9.414, 5.729], [0.181, 2.22, 13.126], [9.488, 9.564, 11.145], [4.306, 6.373, 5.862], [8.108, 4.556, 6.917], [7.948, 8.412, 7.55], [8.141, 2.042, 5.666], [8.114, 10.374, 11.524], [7.763, 2.675, 9.514], [8.17, 3.217, 13.043], [4.833, 2.796, 13.16], [4.999, 6.884, 11.396], [8.178, 8.204, 5.93], [6.585, 0.108, 10.8], [1.36, 10.481, 8.134], [1.685, 6.778, 5.736], [1.472, 2.163, 10.673], [6.462, 9.542, 9.554], [4.025, 8.155, 11.776], [8.206, 0.493, 6.219], [6.148, 6.028, 7.666], [8.965, 4.042, 11.895], [6.993, 0.261, 7.314], [1.003, 5.37, 14.053], [2.349, 8.174, 11.738], [1.627, 2.932, 8.263], [8.802, 3.104, 6.742], [9.905, 9.468, 9.588], [5.395, 8.51, 7.247], [6.852, 3.969, 9.168], [8.92, 3.129, 10.552], [4.272, 6.292, 10.078], [9.749, 0.4, 6.734], [2.838, 5.842, 6.389], [2.106, 3.288, 9.729], [8.004, 6.744, 10.764], [8.03, 5.42, 11.736], [6.639, 9.308, 7.983], [1.596, 1.596, 6.043], [1.369, 5.2, 12.466], [2.412, 4.269, 6.104], [6.524, 7.364, 11.015], [6.802, 1.556, 10.102], [9.667, 7.594, 5.74], [8.064, 9.692, 5.224], [3.221, 5.333, 9.38], [0.899, 9.18, 8.985], [7.376, 5.182, 8.235], [8.243, 6.186, 9.249], [10.436, 4.678, 11.939], [3.695, 3.737, 9.47], [4.488, 6.395, 21.65], [4.158, 8.144, 23.461], [3.009, 9.895, 23.035], [6.966, 4.645, 23.415], [7.498, 5.824, 14.541], [9.411, 8.148, 23.458], [7.009, 9.898, 21.456], [8.013, 8.417, 16.216], [0.345, 1.145, 21.929], [2.733, 8.691, 17.883], [5.602, 4.644, 21.937], [5.818, 6.498, 17.454], [3.012, 2.894, 23.033], [1.714, 4.65, 23.411], [2.742, 0.866, 18.447], [7.015, 6.389, 21.454], [6.184, 3.129, 17.435], [6.567, 10.01, 16.072], [4.485, 2.895, 21.642], [4.484, 9.898, 21.651], [9.736, 6.398, 21.646], [1.713, 1.145, 23.401], [9.41, 4.65, 23.462], [6.661, 9.824, 19.333], [0.541, 8.11, 19.862], [8.265, 6.395, 23.038], [5.6, 1.147, 21.94], [9.408, 1.141, 23.457], [8.264, 2.896, 23.044], [9.584, 9.553, 13.869], [1.76, 2.899, 21.449], [1.816, 2.619, 19.044], [3.986, 7.278, 17.047], [7.015, 2.896, 21.457], [8.64, 3.066, 18.809], [9.736, 2.899, 21.653], [0.519, 1.211, 19.832], [0.51, 9.645, 15.292], [9.73, 9.895, 21.64], [6.969, 8.145, 23.407], [9.908, 4.528, 17.876], [1.76, 9.892, 21.448], [1.764, 6.394, 21.449], [6.769, 2.928, 19.315], [6.716, 6.532, 19.262], [4.154, 1.15, 23.461], [3.583, 10.295, 16.962], [3.012, 6.394, 23.036], [2.75, 6.588, 15.694], [4.453, 2.991, 16.344], [1.58, 6.425, 19.37], [3.267, 3.352, 17.856], [0.774, 4.534, 19.6], [10.493, 9.617, 17.33], [0.351, 4.649, 21.934], [5.619, 8.1, 19.869], [1.717, 8.147, 23.406], [5.088, 5.863, 12.581], [0.118, 6.519, 18.004], [8.263, 9.894, 23.037], [6.966, 1.149, 23.416], [9.319, 8.008, 17.69], [8.254, 5.794, 18.061], [4.156, 4.641, 23.456], [0.349, 8.149, 21.93], [5.598, 8.146, 21.937], [5.317, 4.419, 15.33], [5.924, 1.172, 19.838], [5.996, 4.694, 19.824], [7.786, 0.11, 17.911], [8.99, 3.695, 16.234], [5.384, 9.701, 17.821], [8.794, 1.068, 13.722], [8.057, 7.864, 14.034], [4.181, 9.921, 13.59], [9.027, 7.923, 11.428], [0.816, 4.932, 16.385], [6.238, 4.41, 13.412], [0.187, 0.072, 11.711], [7.083, 4.974, 16.376], [3.292, 6.221, 18.602], [8.05, 8.2, 19.175], [4.543, 8.827, 15.72], [1.36, 9.909, 19.2], [4.86, 1.035, 15.894], [0.524, 2.688, 17.528], [2.614, 1.351, 12.774], [6.509, 9.373, 14.159], [2.332, 10.336, 15.396], [9.016, 1.598, 17.101], [0.645, 3.108, 15.254], [7.661, 1.067, 15.453]]}, "run_times": ["melt and quench of 2 cells with the learned potential PET-MAD, 64 runs (164 atoms): 4,223 to 5,994 s each on 4 vCPUs (AMD EPYC).", "r²SCAN relaxation in VASP, 128 runs (164 atoms): 2,207 to 19,687 s each on 16 vCPUs (AMD EPYC, Intel Xeon).", "HSE06 single point in VASP, 4 runs (164 atoms): 1,446 to 2,193 s each on 16 vCPUs (AMD EPYC)."]}